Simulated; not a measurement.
{"formula": "Ba3Ga2Si3", "space_group": "Cmcm", "property": "plasma frequency and Fermi velocity", "method": {"name": "r²SCAN", "program": "The DFT code and BoltzTraP2 26.3.1", "known_error": "In our tests on 28 metals, its plasma frequencies missed the measured ones by 13% in the median and were mostly too high, most of all in the magnets Fe and FeSn, at 1.7 and 2.6 times the measured."}, "notes": ["BoltzTraP2 interpolated the bands from 220 irreducible k-points. The sums over the Fermi surface are at 300 K, without spin–orbit coupling. The plasma frequency is Drude's, unscreened. All electrons are taken to have one mean free path λ, which isn't calculated. Correlations that make electrons heavier are left out."], "structure": {"cell": {"a": 4.314, "b": 12.512, "c": 16.48}, "sites": [["Ba", "4c", 0, 0.0072, 0.25], ["Ba", "8f", 0, 0.333, 0.0943], ["Ga", "8f", 0, 0.3799, 0.6168], ["Si", "4c", 0, 0.7219, 0.25], ["Si", "8f", 0, 0.0644, 0.0521]], "relaxed_in": "r²SCAN", "starting_structure": "a calculated one from the Alexandria database"}, "values": {"plasma_frequency_eV": 2.39, "rms_fermi_velocity_1e5_m_per_s": 3.57, "resistivity_times_mean_free_path_1e-16_ohm_m2": 33.1, "lowest_plasma_frequency_eV": 1.88, "highest_plasma_frequency_eV": 3.05, "resistivity_times_mean_free_path_along_best_axis_1e-16_ohm_m2": 21.0, "resistivity_times_mean_free_path_along_worst_axis_1e-16_ohm_m2": 50.5}, "ground_state": {"method": "r²SCAN", "program": "dft", "energy_above_hull_meV_per_atom": 98, "magnetic_order": "none"}, "notes_on_the_results": {"notes": ["The plasma frequency is 3.05 eV along a, 2.07 along b and 1.88 along c, with a root mean square of 2.39. On their own k-mesh, these sums have 0.48 states per eV and atom at the Fermi level.", "The resistivity times λ is 21.0 × 10⁻¹⁶ Ω m² along a, 43.0 along b and 50.5 along c, with a harmonic mean of 33.1."]}, "run_times": {"this_property": ["r²SCAN single point with band energies, 5 runs (16 atoms, 120 k-points): from 21 s (bands at 48 k-points) to 52 s (bands at 320 k-points) on 16 vCPUs, summing to 3.0 min.", "BoltzTraP2, band interpolation and Boltzmann transport, 3 runs (16 atoms): from 2 s (7 bands, 48 irreducible k-points) to 3 s (7 bands, 96 irreducible k-points) on 4 vCPUs (AMD EPYC), summing to 7 s.", "Together these used 49 vCPU-minutes."]}}